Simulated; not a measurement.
{"series": "ZrO2 with 2 Si on cation sites, in a cell of 32 formula units, as a (001) film", "what_changes": "the strain", "about": "These values are gathered from the members' own records, and the series may have further members that aren't given here. A pair of members is compared in the methods that have both. The methods disagree on it if two put it in opposite orders, each by more than any stated margin, and it's otherwise too close to tell if one is within that margin. Signs are counted likewise. A percentage is null where the mean size is within the margin. Agreement between methods doesn't show that they're right.", "quantities": [{"quantity": "the monoclinic (P2₁/c) phase's energy over that of the polar phase in the film's named orientation, in meV per formula unit"}, {"quantity": "the tetragonal (P4₂/nmc) phase's energy over that of the polar phase in the film's named orientation, in meV per formula unit"}, {"quantity": "the best-oriented polar phase's energy over that of the polar phase in the film's named orientation, in meV per formula unit"}, {"quantity": "the polar phase's gap, in eV", "methods_and_checks": ["DFT, from structures that the learned potential PET-MAD proposed. Each semilocal functional has its own relaxations, and any other method is a single point on those of r²SCAN+rVV10. A film is a bulk cell, strained from its own composition's stress-free polar phase. The gap counts a defect's level. The nearest checks against measurements follow. The HSE06 gap, against a film of Hf0.5Zr0.5O2: 6% too high on 1 value (mark 10%). This met our marks."], "agreement": {"margin": 0.03, "all methods": {"on_each_pair's_order": {"agree": 0, "disagree": 1, "too_close_to_tell": 2}}}}, {"quantity": "the barrier to uniform reversal by the tetragonal structure, in meV per formula unit"}, {"quantity": "the barrier to uniform reversal across the cation planes, in meV per formula unit"}, {"quantity": "the barrier on the lowest free path found, in meV per formula unit"}, {"quantity": "the polarisation that reverses by the tetragonal structure, in μC/cm²", "methods_and_checks": ["DFT, from structures that the learned potential PET-MAD proposed. Each semilocal functional has its own relaxations, and any other method is a single point on those of r²SCAN+rVV10. A film is a bulk cell, strained from its own composition's stress-free polar phase. The nearest checks against measurements follow, for r²SCAN+rVV10. The polarisation by the tetragonal route, against spontaneous ones inferred from Y-doped HfO2 films: 12% off on 3 values (mark 20%). This met our marks. That polarisation, against √3 times the remanent one of (111) HfO2 films with Ce, Y or Zr: 2.1 times as large on 5 values (mark 20%); the changes are 46% off; 2 of 2 go the right way. This missed our marks. A remanent value counts only the part of a film that is polar and switches."], "agreement": {"margin": 0.3, "all methods": {"on_each_pair's_order": {"agree": 3, "disagree": 0}}}}, {"quantity": "the polarisation that reverses across the cation planes, in μC/cm²", "methods_and_checks": ["DFT, from structures that the learned potential PET-MAD proposed. Each semilocal functional has its own relaxations, and any other method is a single point on those of r²SCAN+rVV10. A film is a bulk cell, strained from its own composition's stress-free polar phase. The nearest checks against measurements follow, for r²SCAN+rVV10. The polarisation by the tetragonal route, against spontaneous ones inferred from Y-doped HfO2 films: 12% off on 3 values (mark 20%). This met our marks. That polarisation, against √3 times the remanent one of (111) HfO2 films with Ce, Y or Zr: 2.1 times as large on 5 values (mark 20%); the changes are 46% off; 2 of 2 go the right way. This missed our marks. A remanent value counts only the part of a film that is polar and switches."], "agreement": {"margin": 0.3, "all methods": {"on_each_pair's_order": {"agree": 3, "disagree": 0}}}}]}